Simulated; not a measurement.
{"formula": "Bi4Si3O12", "space_group": "I-43d", "property": "pair of antisites", "of": {"defect": "Bi and Si on each other's sites", "charge": 0}, "method": {"name": "r²SCAN supercell, relaxed in a fixed cell", "program": "dft", "known_error": "It wasn't checked against measurement; in seven tests a larger cell changed it by up to 0.34 eV, and may change it by more where the two atoms aren't neighbours or leave their sites."}, "notes": ["Two nearby atoms of unlike elements, from among Bi and Si, were exchanged in a supercell of 76 atoms that repeats every 10.3 Å, and all atoms were relaxed in the fixed cell.", "Only the neutral defect was calculated, though in a crystal with a gap a charged one may cost less.", "The values leave out spin–orbit coupling.", "The remaining notes are on the crystal's structure and ground state.", "With spin–orbit coupling a gap in r²SCAN is usually too narrow, so it needn't be nearer the real one than the gap without."], "caution": "The crystal's structure or ground state is in some doubt; see the notes after the results.", "structure": {"cell": {"a": 10.311}, "sites": [["Bi", "16c", 0.0839, 0.0839, 0.0839], ["Si", "12a", 0.375, 0, 0.25], ["O", "48e", 0.038, 0.1179, 0.6903]], "relaxed_in": "r²SCAN", "starting_structure": "a measured one from the Crystallography Open Database"}, "values": {"energy_to_exchange_two_nearby_atoms_eV": 2.97}, "ground_state": {"method": "r²SCAN", "program": "dft", "energy_above_hull_meV_per_atom": 0, "magnetic_order": "none"}, "notes_on_the_results": {"notes": ["The cheapest pair is Bi–Si (3.57 Å), whose exchange takes 2.97 eV.", "The mean distance to the atoms that were nearest to each site goes from 2.18 to 1.65 Å with Si on Bi's site and from 1.63 to 2.15 Å with Bi on Si's site. The distances that shorten by 0.4 Å or more, to under 3.6 Å, are 1 O–Si from 2.60 to 1.57 Å, 3 O–Si from 2.18 to 1.65 Å, 1 Bi–O from 2.60 to 2.16 Å, 3 Si–Si from 3.56 to 3.12 Å, 1 O–Si from 5.00 to 3.26 Å, 1 O–Si from 4.69 to 3.38 Å and 7 more, which may include new bonds. Besides, 1 Si, 1 Bi and 1 O move by 0.7 to 2.1 Å.", "The crystal's gap in r²SCAN is 4.57 eV, and the swap leaves 2.0 empty states in it, about 3.7 eV above the valence band, and 2.0 empty states in it, about 4.1 eV above the valence band. Further empty levels lie down to about 0.1 eV under the conduction band, and its filled levels lie up to about 0.2 eV above the valence band.", "A learned potential (PET-OMat) gave DFT its first guess, and found no other low minimum by pushing the atoms around this pair, leaving aside any in which it goes back. A further pair was relaxed only with that potential, which puts Bi–Si (3.56 Å) higher, though it can misrank them.", "The remaining notes are on the crystal's structure and ground state.", "The ground state's band edges weren't searched for again with spin–orbit coupling, so its gap with that may be too wide.", "Without spin–orbit coupling, a wide gap in r²SCAN of an oxide of Bi is typically within about 10% of the measured edge of absorption."]}, "run_times": {"this_property": ["The learned potential PET-OMat, relaxations of a supercell with an antisite pair (76 atoms, 2 defect positions): 1.9 min on 16 vCPUs (AMD EPYC).", "r²SCAN relaxation in a fixed cell, 2 runs (76 atoms, 2×2×2 k-mesh): 2.4 min (4 steps) and 3.4 min (8 steps) on 16 vCPUs (AMD EPYC).", "r²SCAN single point, 3 runs (76 atoms): from 69 s (2×2×2 k-mesh, spin-polarised) to 2.6 min (3×3×3 k-mesh) on 16 vCPUs, summing to 5.0 min.", "r²SCAN single point, 2 runs (38 atoms): 23 s (54 k-points) and 23 s (16 k-points) on 4 vCPUs.", "Together these used 3.5 vCPU-hours.", "Its runs, timed or not, include those on the perfect crystal."]}}